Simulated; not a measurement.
{"formula": "MgRhAuZn", "space_group": "F-43m", "property": "Mössbauer parameters", "of": {"nucleus": "197Au"}, "method": {"name": "r²SCAN", "program": "dft", "known_error": "In our tests on ten salts, and no alloy, its splittings missed the measured ones by 0.4 mm/s on average, and by as much where they were small."}, "notes": ["The parameters are for atoms at rest. They are calculated with harder PAW data than usual. Velocities are for the γ ray of 77.3 keV.", "The values leave out spin–orbit coupling."], "structure": {"cell": {"a": 6.204}, "sites": [["Mg", "4a", 0, 0, 0], ["Rh", "4c", 0.25, 0.25, 0.25], ["Au", "4d", 0.75, 0.75, 0.75], ["Zn", "4b", 0.5, 0.5, 0.5]], "relaxed_in": "r²SCAN", "starting_structure": "a calculated one from the Alexandria database"}, "values": {"sites": {"Au": {"isomer_shift_mm_per_s": null, "quadrupole_splitting_mm_per_s": 0}}}, "ground_state": {"method": "r²SCAN", "program": "dft", "energy_above_hull_meV_per_atom": 68, "magnetic_order": "none"}, "notes_on_the_results": {"notes": ["At Au the isomer shift comes out as +2.37 mm/s.", "By Löwdin's projections, Au's d orbitals hold 9.77 electrons. These counts move charge from anions to cations, so they compare only between sites with like neighbours, and to about 0.03 electron.", "The isomer shift is against a source in Pt, from the density at the nucleus by a straight line that is fitted to the measured shifts of 12 sites. It misses those by nearly a fifth of their range, so the shift isn't given as a value."]}, "run_times": {"this_property": ["r²SCAN single point with electric field gradients, 2 runs (4 atoms, 800 eV cutoff): 45 s (19×19×19 k-mesh) and 1.7 min (26×26×26 k-mesh) on 4 vCPUs (Intel Xeon).", "r²SCAN single point (4 atoms, 15×15×15 k-mesh): 23 s on 4 vCPUs (Intel Xeon).", "Together these used 11 vCPU-minutes."]}}